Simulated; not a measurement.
{"formula": "C7H8CdN4O5S", "space_group": "P2_1", "property": "band gap", "method": {"name": "HSE06, without phonons or spin–orbit coupling, but for the values that name the coupling", "program": "dft"}, "notes": ["Coordinates of k are in the reciprocal axes of the conventional cell."], "caution": "The crystal's structure or ground state is in some doubt; see the notes after the results.", "structure": {"cell": {"a": 5.376, "b": 18.175, "c": 5.497, "beta": 104.32}, "sites": [["Cd", "2a", 0.1347, -0.0016, 0.1975], ["C", "2a", 0.0936, 0.3581, 0.5416], ["C", "2a", 0.093, 0.1696, 0.2964], ["C", "2a", 0.1325, 0.2451, 0.2965], ["C", "2a", 0.1829, 0.7719, 0.4512], ["C", "2a", 0.2776, 0.2751, 0.144], ["C", "2a", 0.3291, 0.1522, 0.0043], ["C", "2a", 0.3789, 0.2271, -0.0028], ["O", "2a", -0.0083, 0.0289, 0.5534], ["O", "2a", 0.2321, 0.503, 0.1258], ["O", "2a", 0.3404, 0.6124, 0.3874], ["O", "2a", 0.3131, 0.945, 0.9015], ["O", "2a", 0.4522, 0.4898, 0.5605], ["N", "2a", 0.0229, 0.2894, 0.4543], ["N", "2a", 0.0608, 0.8808, 0.3232], ["N", "2a", 0.1878, 0.1243, 0.1514], ["N", "2a", 0.2374, 0.8263, 0.3186], ["H", "2a", -0.0136, 0.1446, 0.4181], ["H", "2a", 0.2562, 0.3884, 0.5109], ["H", "2a", 0.3123, 0.3338, 0.1395], ["H", "2a", 0.2794, 0.7194, 0.4796], ["H", "2a", 0.2083, 0.9686, 0.7504], ["H", "2a", 0.4059, 0.1141, 0.8901], ["H", "2a", 0.4972, 0.2482, 0.8793], ["H", "2a", 0.5126, 0.4632, 0.0892], ["S", "2a", 0.2626, 0.5356, 0.3826]], "relaxed_in": "r²SCAN+rVV10", "starting_structure": "a measured one from the Crystallography Open Database"}, "values": {"band_gap_eV": 4.88, "gap_type": "indirect", "valence_top_at": "zone-boundary point k = (0.5, 0, 0)", "conduction_bottom_at": "zone-boundary point k = (0.5, 0, −0.5)", "least_direct_gap_eV": 4.92, "least_direct_gap_at": "zone-boundary point k = (0.5, 0, −0.5)", "band_gap_with_spin_orbit_eV": 4.87}, "ground_state": {"method": "r²SCAN+rVV10", "program": "dft", "energy_above_hull_meV_per_atom": 221, "band_gap_eV": 3.73, "magnetic_order": "none"}, "notes_on_the_results": {"notes": ["The gap with spin–orbit coupling is HSE06's, less the 0.01 eV that the coupling takes from the gap in r²SCAN on this structure.", "The remaining notes are on the crystal's structure and ground state.", "The crystal's relaxation moved far from the starting structure."], "on_the_method": {"known_error": "In our tests on crystals other than halides to which it gave 4 to 6 eV, HSE06 missed 14 measured band gaps by 0.4 eV on average, nearly always too narrow, and 28 edges of absorption by as much, either way."}}, "run_times": {"this_property": ["HSE06 single point with band energies (52 atoms, 12 k-points, bands at 6 k-points): 58 s on 16 vCPUs (AMD EPYC).", "r²SCAN single point, 2 runs (52 atoms): 11 s (20 k-points) and 37 s (70 k-points) on 16 vCPUs (AMD EPYC).", "r²SCAN single point with band energies, 3 runs (52 atoms, 20 k-points): from 21 s (bands at 20 k-points) to 43 s (bands at 61 k-points) on 16 vCPUs (AMD EPYC), summing to 88 s.", "r²SCAN+SOC single point with band energies (52 atoms, 20 k-points, with a search for the band edges over many further k-points): 2.6 min on 16 vCPUs (AMD EPYC).", "Together these used 94 vCPU-minutes.", "Of these, the runs added for a study of the band edges with spin–orbit coupling (methods run: r²SCAN, r²SCAN+SOC) used 78 vCPU-minutes.", "A calculation may also rest on runs that weren't added for it."]}}